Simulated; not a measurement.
{"formula": "RbFeMo2O8", "space_group": "P-3", "property": "Bader charges", "method": {"name": "r²SCAN+U (U = 2.5 eV on Fe and 2.7 eV on Mo), with Bader's analysis of the density", "program": "our DFT code", "known_error": "In our tests on over 100 crystals, our DFT code's and VASP's mean charges of an element differed by 0.01 e in the median, and by about 0.3 e at most, in perchlorates, where our DFT code's match a calculation with all the electrons."}, "notes": ["Sites are numbered by element in the order of the structure's list, and are given only where an element's atoms differ by 0.05 e or more.", "A Bader charge is not an oxidation state: in a salt it's usually smaller, and in an alloy it also counts how the atoms share the space.", "Our own script averages the atoms' charges, and gives any maximum of the density on a bond between two like atoms of a non-metal or metalloid to those atoms.", "The remaining notes are on the crystal's structure and ground state.", "In our tests on oxides, the gap in r²SCAN with a U missed measured ones by 0.5 eV on average, and was about as often too wide as too narrow.", "r²SCAN+U can choose the wrong magnetic order, or give one to a crystal that really has none."], "structure": {"cell": {"a": 5.603, "c": 7.579}, "sites": [["Rb", "1a", 0, 0, 0], ["Fe", "1b", 0, 0, 0.5], ["Mo", "2d", "1/3", "2/3", 0.2726], ["O", "2d", "1/3", "2/3", 0.0454], ["O", "6g", 0.1014, 0.3242, 0.3443]], "relaxed_in": "r²SCAN+U (U = 2.5 eV on Fe and 2.7 eV on Mo)", "starting_structure": "a calculated one from the Materials Project"}, "values": {"mean_charges_e": {"Rb": 0.9, "Fe": 2.06, "Mo": 2.77, "O": -1.06}, "charges_of_unlike_sites_e": {"O1": -0.96, "O2": -1.1}, "mean_basin_volumes_Å3": {"Rb": 25.6, "Fe": 7.4, "Mo": 11.5, "O": 17.9}}, "ground_state": {"method": "r²SCAN+U", "program": "our DFT code", "energy_above_hull_meV_per_atom": 0, "magnetic_order": "antiferromagnetic"}, "notes_on_the_results": {"notes": ["The basins leave out 3% of the cell, where the density is under 0.001 electrons per bohr³."]}, "run_times": {"this_property": ["Our DFT code, r²SCAN+U single point with Bader charges (24 atoms, 96 k-points, spin-polarised): 98 s on 16 vCPUs (AMD EPYC)."]}}